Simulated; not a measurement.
{"formula": "Ta2NiS5", "space_group": "Cmcm", "property": "relaxed structure and ground state", "method": {"name": "vdW-DF-cx", "program": "VASP 6.6.1", "in_general": "The crystal is relaxed with density functional theory in VASP, a plane-wave PAW code, using vdW-DF-cx, a nonlocal van der Waals functional, with spin. DFT starts from a learned potential's guess (PET-MAD or PET-OMat) where that lies near the starting structure, and from the starting structure too where the guess goes far. A few collinear magnetic orders are tried wherever a moment survives, and the relaxation keeps the starting symmetry unless such an order lowers it. All this is at 0 K, for perfectly ordered crystals, without zero-point energy, spin–orbit coupling or a Hubbard U. VASP gives the energies, forces and stresses, and our own optimiser moves the atoms and the cell, with the stress corrected for the finite cutoff."}, "structure": {"cell": {"a": 3.367, "b": 12.205, "c": 14.995}, "sites": [["Ni", "4c", 0, 0.1987, 0.25], ["Ta", "8f", 0, 0.2787, 0.6075], ["S", "4c", 0, 0.8204, 0.25], ["S", "8f", 0, 0.0828, 0.1367], ["S", "8f", 0, 0.3538, 0.0498]], "relaxed_in": "vdW-DF-cx", "starting_structure": "a calculated one from the Materials Project", "before_relaxation": {"space_group": "Cmcm", "cell": {"a": 3.43, "b": 12.67, "c": 15.162}, "sites": [["Ni", "4c", 0, 0.1992, 0.25], ["Ta", "8f", 0, 0.2782, 0.609], ["S", "4c", 0, 0.8138, 0.25], ["S", "8f", 0, 0.0904, 0.1361], ["S", "8f", 0, 0.3467, 0.0501]]}}, "values": {"volume_Å3_per_atom": 19.26, "density_g_per_cm3": 6.26, "formation_energy_eV_per_atom": -0.985, "band_gap_eV": 0.0, "magnetic_order": "none"}, "notes_on_the_results": {"notes": ["Relaxed Ta₂NiS₅: space group Cmcm, 16 atoms in the primitive cell, 19.26 Å³ per atom, 6.26 g/cm³", "Neighbours: Ni has 4 S (2 at 2.21 and 2 at 2.25 Å) and 4 Ta at 2.73 Å [NiS₄ tetrahedron, angles 97 to 115°]. Ta has 6 S at 2.43 to 2.53 Å and 2 Ni at 2.73 Å [TaS₆ octahedron, angles 85 to 101°]. S1 has 2 Ni at 2.25 Å and 2 Ta at 2.46 Å. S2 has 1 Ni at 2.21 Å and 2 Ta at 2.43 Å. S3 has 3 Ta (2 at 2.49 and 1 at 2.53 Å). The shortest Ni–Ni distance is 3.37 Å and Ta–Ta 3.37 Å.", "The strongest bonds, judged by their lengths, form layers, and the shortest contact between those is S–S at 3.51 Å.", "Formation energy: −0.985 eV per atom, from ferromagnetic fcc Ni (space group Fm-3m), bcc Ta (space group Im-3m) and orthorhombic S₈ (space group Fddd).", "Magnetism: no moments. No lower state came from starting with parallel or opposed spins.", "Band gap (vdW-DF-cx): none, as the valence and conduction bands overlap, by at least 0.12 eV. The density of states at the Fermi level, averaged over about 0.1 eV, is 0.20 per eV per atom."]}, "run_times": {"this_calculation": ["VASP, vdW-DF-cx single point, 10 runs (light settings): from 2.4 min (16 atoms, 24 k-points, spin-polarised) to 50 min (32 atoms, 48 k-points, spin-polarised) on 32 vCPUs, summing to 2.7 h.", "The learned potential PET-OMat, finite-difference Hessian to precondition DFT's relaxation, 3 runs (16 atoms): 12 to 13 s each on 4 vCPUs, summing to 38 s.", "VASP, vdW-DF-cx relaxation, 3 runs (16 atoms): from 23 min (80 k-points, 5 steps) to 1.8 h (54 k-points, 9 steps) on 32 vCPUs, summing to 3.3 h.", "VASP, vdW-DF-cx single point with band energies (16 atoms, 160 k-points, bands at 422 k-points): 21 min on 32 vCPUs (AMD EPYC).", "Together these used 203 vCPU-hours."]}}